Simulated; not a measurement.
{"material": "amorphous SiO₂/largely crystalline HfO₂ with an oxide layer of 75% Yb and 25% Ti", "family": "dipole layers between amorphous silica and largely crystalline hafnia", "design": {"dopant": "Ti", "codopant": "Yb", "share": 75}, "added_cations_1e14_per_cm2": {"Ti": 1.81, "Yb": 5.44}, "method": "Learned potentials made this structure. NEP89 quenched the two films, and PET-MAD relaxed them, and then, with every mass set to 25 u, melted the middle of the stack at 5000 K, held it at 3200 K for 4.5 ps, cooled it to 1400 K in 9 ps and then to 100 K, and relaxed it. r²SCAN in VASP at 420 eV (PAW, Γ point, dipole correction) then relaxed it for up to 12 steps, towards 0.12 eV/Å. Atoms tagged 0 stayed where the potentials put them, and those tagged 2 moved as one body. A threshold shift is the vacuum step of a blank, which is the same stack with a layer of HfO₂, less this stack's. The learned potential is poor for open 4f shells, so it melted Lu in place of Yb, and only the DFT relaxation tells the two apart. There Yb is trivalent, with its 4f electrons held in the core, so their levels are left out of the gap. Our DFT code has no PAW file of Eu, Gd or Yb with 4f in the core, so VASP calculated these cells. The undoped ones are our DFT code's.", "check_against_measurements": "This method missed its check: for six elements, differences between mean shifts were 0.32 V off, where 0.25 was allowed and predicting no change gives 0.44. That supports a large change's direction, and not its size. The other quantities are unchecked. Measured with Ti alone, in other stacks: about +0.25 V for 1 nm of its oxide (Maeng et al., Applied Physics Letters 96, 082905, 2010). No measured shift was compared for Yb.", "limits": "There is no silicon channel, gate metal or fixed charge, and the layer was put at the interface by hand. The potentials have no explicit long-range electrostatics. PET-MAD's energies favour large dipoles more than r²SCAN's do, so it probably exaggerates differences between layers. The slab's free faces can set its gap. The melt's height is fixed by an assumed volume for each oxide, which the added thickness mostly repeats.", "note": "This is one small glass. Its step scatters from glass to glass by 0.6 to 1.2 V, depending on the layer, so only the mean of many is a prediction. A state's shares are of its weight inside VASP's PAW spheres, and another division would give other shares.", "zero_of_the_shifts": "The blank only adds HfO₂ to HfO₂, which should shift nothing, yet its vacuum step lies 0.26 ± 0.05 V from that of the stack with no layer, for an unknown cause. So the zero of these shifts is unsure by about that much, and those from the blank were mostly more negative than the measured ones. This layer's mean shift is negative from the blank and positive from the stack with no layer, so the calculation doesn't show which way it moves a threshold.", "threshold_shift_of_all_cells_V": {"mean": -0.137, "standard_error": 0.068, "cells": 126, "mean_from_the_stack_with_no_layer": 0.123}, "r2SCAN": {"vacuum_step_hafnia_less_silica_eV": -0.497, "slab_gap_eV": 2.732, "highest_filled_state_shares": {"Si": 0.0, "O": 0.93, "Hf": 0.07, "Yb": 0.0, "Ti": 0.0}, "lowest_empty_state_shares": {"Si": 0.01, "O": 0.1, "Hf": 0.0, "Yb": 0.03, "Ti": 0.86}, "threshold_shift_V": -1.129, "largest_force_left_eV_per_angstrom": 0.667, "dopants": {"Ti": {"effective_coordination_number": 4.11, "oxygen_bond_angstrom": 1.847, "share_of_its_oxygens_on_Si": 0.56, "share_of_its_oxygens_on_Hf": 0.33}, "Yb": {"effective_coordination_number": 5.47, "oxygen_bond_angstrom": 2.195, "share_of_its_oxygens_on_Si": 0.27, "share_of_its_oxygens_on_Hf": 0.69}}, "Si_O_Si_bridges": 39, "oxygens_on_one_Si": 19, "O_O_bonds": 0}, "structure_from_the_learned_potentials": {"cell_angstrom": [10.5, 10.5, 29.0], "elements": "Si Si O O Si O O Si O Si Si Si O O O O Si Si O O O O Si O O O O O Si O Si O O O O O Si O Si O Si O O O O O O O O O Si O Si Si Si Si O Si O O O O O Si Si O O O O O O Si O O O O O O Hf O O O O O Hf O O Hf O Hf O O Hf O O O Hf Hf O Hf Hf O O Hf O O O O Hf Hf O Hf Hf Hf O O O O Hf O O O O O O O Hf O Hf Hf O O Hf O O O O Hf Hf Hf O Hf O O Yb O O O Yb O O Yb O O Ti O O Yb Yb Yb O O Ti O O", "tags": "100111101110010111010010101001011010100111000111111010001110000100111010112212212112222221111121121222211212222121211112221111112122212121211122111111111111111111111", "positions_angstrom": [[8.378, 1.676, 12.206], [10.06, 7.42, 6.242], [2.42, 7.739, 7.38], [3.589, 8.127, 9.75], [9.674, 9.639, 13.569], [0.528, 3.458, 9.373], [6.472, 3.21, 10.242], [6.4, 3.985, 6.788], [9.135, 0.68, 13.28], [2.744, 1.528, 11.58], [7.295, 0.719, 17.268], [7.18, 6.887, 5.936], [9.618, 8.591, 7.294], [1.939, 2.977, 11.439], [2.889, 2.609, 8.304], [0.449, 9.336, 9.604], [0.368, 3.405, 10.987], [7.807, 3.57, 9.382], [6.654, 5.325, 5.846], [9.583, 6.292, 15.399], [2.307, 5.9, 5.585], [6.117, 7.909, 5.205], [5.039, 3.309, 10.934], [0.992, 3.598, 6.779], [4.149, 4.249, 9.942], [8.722, 7.001, 5.376], [9.383, 7.186, 10.332], [6.251, 1.048, 8.352], [8.091, 9.01, 7.659], [4.304, 1.912, 11.253], [3.432, 8.661, 8.231], [2.058, 0.621, 10.468], [2.783, 7.861, 15.921], [0.709, 1.144, 8.226], [8.463, 2.108, 9.076], [4.889, 4.062, 7.358], [8.436, 6.065, 11.034], [2.571, 5.163, 8.059], [4.986, 8.916, 5.83], [1.384, 7.446, 11.097], [1.463, 0.012, 9.11], [9.926, 8.98, 12.099], [0.806, 8.001, 5.338], [0.138, 6.085, 7.003], [6.625, 2.439, 6.207], [3.227, 8.99, 12.295], [7.566, 0.809, 11.056], [5.042, 4.234, 12.285], [9.783, 2.344, 11.557], [8.676, 4.625, 10.254], [2.958, 7.872, 11.236], [2.778, 10.134, 8.223], [0.018, 8.271, 10.775], [1.266, 2.675, 8.113], [3.678, 4.028, 8.425], [6.469, 0.862, 6.728], [3.664, 6.49, 11.831], [6.646, 7.49, 18.576], [7.411, 2.694, 12.928], [7.447, 4.266, 7.988], [7.717, 10.283, 6.671], [4.834, 8.659, 7.436], [3.55, 8.438, 5.144], [7.534, 0.777, 9.422], [1.484, 5.181, 6.833], [7.299, 7.582, 7.421], [0.373, 4.742, 11.912], [8.002, 9.735, 9.115], [8.228, 9.898, 17.738], [5.354, 0.035, 5.803], [2.048, 4.822, 16.537], [2.321, 7.546, 5.766], [7.553, 8.0, 19.99], [2.419, 1.098, 15.672], [3.716, 4.41, 23.805], [6.162, 7.905, 23.853], [8.184, 0.884, 20.258], [6.481, 6.153, 22.041], [7.598, 0.905, 22.321], [8.662, 8.84, 14.526], [3.761, 6.15, 21.845], [5.329, 8.54, 18.949], [2.533, 8.073, 20.151], [9.015, 9.652, 21.844], [7.599, 4.404, 22.327], [8.969, 7.905, 23.802], [3.715, 0.906, 23.796], [2.35, 7.902, 22.323], [6.157, 0.9, 23.846], [2.993, 3.071, 15.868], [6.547, 8.024, 16.899], [1.195, 6.087, 14.008], [1.136, 8.236, 18.677], [0.578, 9.932, 14.302], [8.963, 0.907, 23.797], [0.26, 10.031, 18.922], [8.868, 2.952, 16.324], [10.263, 6.153, 23.43], [1.986, 3.431, 14.172], [2.35, 4.404, 22.327], [5.015, 9.651, 23.424], [6.48, 2.655, 22.039], [1.235, 9.654, 22.043], [6.854, 4.44, 18.225], [9.598, 3.665, 14.462], [6.16, 4.4, 23.856], [7.826, 2.104, 18.094], [9.009, 2.658, 21.845], [5.012, 6.151, 23.432], [2.347, 0.905, 22.325], [3.76, 2.661, 21.846], [9.375, 6.02, 19.697], [7.602, 7.902, 22.326], [3.845, 9.495, 19.788], [1.231, 6.152, 22.036], [10.166, 7.877, 20.012], [0.36, 2.168, 19.072], [2.906, 9.579, 17.977], [9.142, 2.745, 19.727], [8.967, 4.41, 23.802], [3.763, 9.65, 21.84], [1.23, 2.653, 22.035], [3.06, 0.872, 20.085], [5.862, 6.07, 18.641], [4.72, 3.401, 15.222], [10.386, 4.452, 20.24], [1.28, 6.596, 16.013], [5.445, 3.257, 18.833], [10.262, 9.652, 23.432], [3.801, 2.759, 19.706], [0.912, 7.901, 23.852], [0.906, 0.905, 23.854], [5.012, 2.653, 23.432], [8.225, 6.729, 18.036], [0.91, 4.401, 23.853], [7.789, 4.483, 20.106], [3.719, 7.904, 23.795], [8.953, 9.617, 19.694], [10.261, 2.654, 23.43], [8.679, 7.931, 16.296], [2.635, 4.258, 20.125], [4.766, 9.109, 16.743], [6.486, 9.652, 22.033], [9.009, 6.155, 21.844], [1.436, 0.903, 17.706], [2.44, 0.996, 13.028], [9.224, 4.135, 17.995], [0.137, 2.012, 16.344], [2.8, 9.679, 14.227], [7.784, 1.296, 15.827], [8.68, 5.917, 12.637], [2.367, 4.849, 12.703], [6.838, 6.396, 10.917], [0.09, 8.277, 16.812], [9.943, 5.332, 13.816], [5.738, 0.292, 17.415], [7.229, 4.242, 16.216], [1.203, 4.173, 18.547], [0.699, 1.683, 14.285], [6.391, 3.987, 14.268], [2.778, 2.624, 17.93], [0.707, 6.285, 18.25], [5.496, 6.109, 12.14], [6.017, 6.12, 13.739], [4.73, 9.675, 14.981]]}, "structure_after_r2SCAN": {"cell_angstrom": [10.5, 10.5, 29.0], "elements": "Si Si O O Si O O Si O Si Si Si O O O O Si Si O O O O Si O O O O O Si O Si O O O O O Si O Si O Si O O O O O O O O O Si O Si Si Si Si O Si O O O O O Si Si O O O O O O Si O O O O O O Hf O O O O O Hf O O Hf O Hf O O Hf O O O Hf Hf O Hf Hf O O Hf O O O O Hf Hf O Hf Hf Hf O O O O Hf O O O O O O O Hf O Hf Hf O O Hf O O O O Hf Hf Hf O Hf O O Yb O O O Yb O O Yb O O Ti O O Yb Yb Yb O O Ti O O", "tags": "100111101110010111010010101001011010100111000111111010001110000100111010112212212112222221111121121222211212222121211112221111112122212121211122111111111111111111111", "positions_angstrom": [[8.531, 1.696, 12.172], [10.06, 7.42, 6.242], [2.42, 7.739, 7.38], [3.672, 8.177, 9.75], [9.935, 9.721, 13.556], [0.569, 3.501, 9.344], [6.543, 3.236, 10.229], [6.4, 3.985, 6.788], [9.325, 0.686, 13.174], [2.848, 1.526, 11.544], [8.171, 0.982, 17.165], [7.18, 6.887, 5.936], [9.618, 8.591, 7.294], [2.029, 2.965, 11.376], [2.889, 2.609, 8.304], [0.497, 9.325, 9.6], [0.47, 3.43, 10.957], [7.873, 3.577, 9.365], [6.654, 5.325, 5.846], [9.941, 6.346, 15.362], [2.307, 5.9, 5.585], [6.117, 7.909, 5.205], [5.118, 3.343, 10.922], [0.992, 3.598, 6.779], [4.179, 4.261, 9.935], [8.722, 7.001, 5.376], [9.528, 7.17, 10.341], [6.251, 1.048, 8.352], [8.091, 9.01, 7.659], [4.397, 1.927, 11.183], [3.432, 8.661, 8.231], [2.111, 0.6, 10.474], [2.882, 8.029, 15.842], [0.709, 1.144, 8.226], [8.494, 2.107, 9.013], [4.889, 4.062, 7.358], [8.565, 6.054, 11.022], [2.571, 5.163, 8.059], [4.986, 8.916, 5.83], [1.552, 7.449, 11.082], [1.481, 0.024, 9.12], [10.149, 8.936, 12.143], [0.806, 8.001, 5.338], [0.138, 6.085, 7.003], [6.625, 2.439, 6.207], [3.353, 9.03, 12.346], [7.651, 0.854, 11.042], [5.148, 4.277, 12.26], [9.882, 2.37, 11.465], [8.769, 4.628, 10.216], [3.108, 7.927, 11.265], [2.778, 10.134, 8.223], [0.167, 8.248, 10.787], [1.266, 2.675, 8.113], [3.678, 4.028, 8.425], [6.469, 0.862, 6.728], [3.861, 6.563, 11.825], [7.242, 7.767, 18.625], [7.635, 2.764, 12.915], [7.447, 4.266, 7.988], [7.717, 10.283, 6.671], [4.834, 8.659, 7.436], [3.55, 8.438, 5.144], [7.561, 0.793, 9.413], [1.484, 5.181, 6.833], [7.299, 7.582, 7.421], [0.544, 4.787, 11.844], [7.999, 9.737, 9.109], [8.912, 10.106, 17.719], [5.354, 0.035, 5.803], [2.581, 4.966, 16.405], [2.321, 7.546, 5.766], [8.253, 8.275, 19.944], [2.821, 1.161, 15.633], [4.456, 4.652, 23.733], [6.901, 8.146, 23.781], [8.912, 1.109, 20.196], [7.221, 6.394, 21.969], [8.338, 1.146, 22.249], [8.954, 8.909, 14.54], [4.5, 6.391, 21.773], [6.049, 8.964, 18.969], [3.147, 8.32, 20.046], [9.755, 9.894, 21.772], [8.338, 4.645, 22.255], [9.709, 8.146, 23.73], [4.455, 1.147, 23.724], [3.089, 8.143, 22.25], [6.896, 1.141, 23.774], [3.393, 3.199, 15.752], [7.117, 8.261, 16.933], [1.509, 6.104, 13.905], [1.814, 8.391, 18.469], [0.829, 10.07, 14.29], [9.702, 1.148, 23.725], [0.982, 10.191, 18.766], [9.554, 3.323, 16.351], [11.003, 6.394, 23.358], [2.423, 3.462, 14.042], [3.09, 4.645, 22.255], [5.754, 9.892, 23.352], [7.22, 2.896, 21.966], [1.975, 9.894, 21.971], [7.487, 4.816, 18.25], [10.036, 3.746, 14.36], [6.9, 4.641, 23.784], [8.592, 2.35, 18.036], [9.748, 2.899, 21.772], [5.752, 6.392, 23.36], [3.086, 1.146, 22.253], [4.499, 2.902, 21.774], [10.088, 6.213, 19.627], [8.341, 8.143, 22.254], [4.442, 9.73, 19.737], [1.97, 6.393, 21.964], [10.86, 8.086, 19.845], [1.011, 2.374, 19.052], [3.663, 9.812, 17.842], [9.815, 2.987, 19.697], [9.707, 4.652, 23.73], [4.502, 9.892, 21.768], [1.969, 2.894, 21.963], [3.707, 1.111, 19.999], [6.387, 6.382, 18.719], [5.169, 3.444, 15.199], [11.09, 4.666, 20.2], [1.592, 6.63, 15.927], [6.178, 3.532, 18.878], [11.002, 9.893, 23.36], [4.501, 3.007, 19.643], [1.651, 8.142, 23.78], [1.645, 1.146, 23.782], [5.751, 2.894, 23.359], [8.722, 6.824, 18.048], [1.65, 4.642, 23.781], [8.475, 4.726, 20.078], [4.458, 8.145, 23.723], [9.694, 9.837, 19.632], [11.0, 2.895, 23.357], [9.127, 8.006, 16.274], [3.338, 4.481, 20.054], [5.516, 9.55, 16.744], [7.225, 9.893, 21.961], [9.748, 6.396, 21.772], [2.143, 1.145, 17.737], [2.62, 1.029, 13.013], [9.874, 4.468, 18.01], [0.936, 2.578, 16.406], [3.124, 9.77, 14.328], [8.819, 1.535, 15.773], [8.828, 5.88, 12.621], [2.604, 4.856, 12.547], [6.974, 6.408, 10.909], [0.46, 8.33, 16.815], [10.252, 5.427, 13.711], [6.58, 0.679, 17.115], [7.782, 4.43, 16.239], [1.886, 4.345, 18.48], [1.031, 1.781, 14.35], [6.835, 4.094, 14.332], [3.495, 2.84, 17.862], [1.347, 6.434, 18.173], [5.668, 6.134, 12.167], [6.218, 6.143, 13.776], [5.118, 9.708, 14.957]]}, "run_times": ["melt and quench of 2 cells with the learned potential PET-MAD, 64 runs (165 atoms): 2,220 to 6,643 s each on 4 vCPUs (AMD EPYC, Intel Xeon).", "r²SCAN relaxation in VASP, 127 runs (165 atoms): 1,233 to 15,288 s each on 16 vCPUs (AMD EPYC, Intel Xeon).", "HSE06 single point in VASP, 4 runs (165 atoms): 1,239 to 1,842 s each on 16 vCPUs (AMD EPYC, Intel Xeon)."]}